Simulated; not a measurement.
{"formula": "KFeCl4", "space_group": "Pnna", "property": "magnetocrystalline anisotropy and orbital moments", "method": {"name": "r²SCAN with spin–orbit coupling, in the projected form, by second variation, without the spins' canting", "program": "dft", "known_error": "On insulators with first-row d³ or high-spin d⁵ ions in our tests, it missed the measured anisotropy by up to 0.35 meV per magnetic atom. On eight of those in the DFT code, second variation missed by up to 0.13 meV, which was half of that crystal's measured value, and gave the wrong sign for one with a tiny anisotropy. r²SCAN has no unique form for spins that can tilt. On 60 random magnets with small cells, in the DFT code but with older PAW data and coarser k-meshes, the spin–orbit part in its multicollinear form, which we trust less, differed from the projected form's by a median of 21%, and had the other sign for 6."}, "notes": ["These values belong to the calculated collinear order, which may well not be the real one, and another order would have others.", "The anisotropy is for 0 K, and includes the dipolar energy. We haven't tested the orbital moments against measurements.", "An element's sites are numbered as they come in the structure.", "The remaining notes are on the crystal's structure and ground state.", "In our tests on five chlorides and bromides, the gap in r²SCAN with a U was up to 1.5 eV too narrow.", "r²SCAN+U+rVV10 can choose the wrong magnetic order, or give one to a crystal that really has none."], "caution": "Some of these results are doubtful; see the notes after them.", "values": {"anisotropy_constant_MJ_per_m3": 0.033, "anisotropy_energy_meV_per_magnetic_atom": 0.034, "easy_axis": "b", "hard_axis": "a", "direction_is_clear_of_the_known_error": false, "orbital_moments_μB": {"spins along b": {"Fe": 0.028, "Cl2": 0.003, "Cl1": 0.005}, "spins along c": {"Fe": 0.029, "Cl2": 0.004, "Cl1": 0.004}}}, "structure": {"cell": {"a": 7.296, "b": 9.642, "c": 9.531}, "sites": [["K", "4d", 0.1787, 0.25, 0.25], ["Fe", "4c", 0.25, 0, 0.6838], ["Cl", "8e", 0.0086, 0.0455, 0.8165], ["Cl", "8e", 0.1675, 0.679, 0.9468]], "relaxed_in": "r²SCAN+U+rVV10 (U = 2.5 eV on Fe)", "starting_structure": "a calculated one from the Materials Project"}, "ground_state": {"method": "r²SCAN+U+rVV10", "program": "dft", "energy_above_hull_meV_per_atom": 0, "magnetic_order": "antiferromagnetic"}, "notes_on_the_results": {"notes": ["In the calculated order, spins are parallel out to 4.98 Å, and opposed in all of the Fe–Fe pairs at 5.06 Å and in all at 7.05 Å. The real crystal's pattern can be another.", "Spin–orbit coupling is added to the collinear state by second variation. In r²SCAN the spin moments within atomic spheres are Fe ±3.81, Cl2 ±0.16, Cl1 ±0.16 μB. This calculation leaves out the U, so its moments and gap differ from the ground state's. Without spin–orbit coupling, and on a rough k-mesh, the gap is about 2.3 eV.", "The easiest direction comes out as b. Spins along c cost 0.0344 meV per magnetic atom more, and along a, the hardest, 0.0708. The barrier between the first two is K = 0.0329 MJ/m³. K is less than semilocal functionals usually miss by in an insulator, so which direction is easier isn't settled.", "In meV per magnetic atom, the energy along c less that along b is made of −0.0055 from spin–orbit coupling in second variation and +0.0399 from the dipolar fields between the atoms (without a sample's shape). Half the change in each element's spin–orbit energy is K −0.0002, Fe −0.0055, Cl +0.0001. That splits what two elements cause together equally between them, and would add up to the first part if second order were exact.", "Orbital moments are means over a site's atoms, projected on orthogonalised (Löwdin) atomic orbitals, in second variation, and positive where parallel to the atom's spin.", "The dipolar part is summed over the spin density of the run without spin–orbit coupling. It leaves out each atom's field on itself, taking an atom to be all the points that lie nearest to it. With touching spheres as the atoms, it would be +0.0398 meV per magnetic atom, in place of +0.0399.", "In its projected form, r²SCAN sees the spin density only along the direction that is being tested, so a tilt of the spins away from that direction has no exchange field. Symmetry lets the spins cant when they lie along some of these directions. The projected form leaves out the energy of that canting, which can exceed the whole anisotropy, and reverse its sign. Second variation in the multicollinear form, which includes canting but can also give an ion a false anisotropy, above all one of spin ½, would make the whole energy along c less that along b +0.0355 meV per magnetic atom, in place of +0.0344.", "The finest k-mesh has 128 points, with a smearing of 0.05 eV. The directions are compared by their free energies at that smearing. The PAW data and the cutoff, of 561 eV, are the defaults of the DFT code.", "The remaining notes are on the crystal's structure and ground state.", "The crystal's relaxation began in space group P2_1 with 24 atoms in the primitive cell, and ended within 0.03 Å of the higher symmetry of space group Pnna."]}, "run_times": {"this_property": ["r²SCAN single point (24 atoms, 16 k-points, spin-polarised): 1.8 min on 8 vCPUs (Intel Xeon).", "NumPy and SciPy, dipolar sum over the spin density: 38 s on 8 vCPUs (Intel Xeon).", "r²SCAN single point with force-theorem magnetic anisotropy, continued from the converged state, 3 runs (24 atoms, 16 k-points, spin-polarised): from 86 s to 5.4 min (128-point k-mesh for the non-self-consistent bands) on 8 vCPUs (Intel Xeon), summing to 12 min.", "Together these used 1.9 vCPU-hours."]}}